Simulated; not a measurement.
{"formula": "ZnS", "space_group": "P3m1", "property": "electric field gradients and quadrupole couplings", "method": {"name": "r²SCAN", "program": "dft", "known_error": "In our tests on 74 crystals, 83 quadrupole couplings of various elements lay typically 10% from the measured ones, and within 25% four times in five, though small ones can be far off."}, "notes": ["The gradients are for atoms at rest. Vzz is the tensor's principal value of largest size. A coupling is the size of eQVzz/h, for the isotope's tabulated quadrupole moment Q (Stone, IAEA, INDC(NDS)-0833, 2021). A site's number counts its element's sites in the structure's order.", "The remaining notes are on the crystal's structure and ground state.", "The gap in r²SCAN is typically 20 to 30% too narrow, by our tests."], "structure": {"cell": {"a": 3.81, "c": 56.066}, "sites": [["Zn", "1a", 0, 0, 0], ["Zn", "1a", 0, 0, 0.1112], ["Zn", "1a", 0, 0, 0.2223], ["Zn", "1a", 0, 0, 0.3335], ["Zn", "1a", 0, 0, 0.4446], ["Zn", "1a", 0, 0, 0.5558], ["Zn", "1a", 0, 0, 0.667], ["Zn", "1a", 0, 0, 0.8335], ["Zn", "1b", "1/3", "2/3", 0.0556], ["Zn", "1b", "1/3", "2/3", 0.2779], ["Zn", "1b", "1/3", "2/3", 0.5002], ["Zn", "1b", "1/3", "2/3", 0.7225], ["Zn", "1b", "1/3", "2/3", 0.889], ["Zn", "1c", "2/3", "1/3", 0.1667], ["Zn", "1c", "2/3", "1/3", 0.389], ["Zn", "1c", "2/3", "1/3", 0.6114], ["Zn", "1c", "2/3", "1/3", 0.778], ["Zn", "1c", "2/3", "1/3", 0.9445], ["S", "1a", 0, 0, 0.0416], ["S", "1a", 0, 0, 0.1528], ["S", "1a", 0, 0, 0.2639], ["S", "1a", 0, 0, 0.3751], ["S", "1a", 0, 0, 0.4862], ["S", "1a", 0, 0, 0.5974], ["S", "1a", 0, 0, 0.7086], ["S", "1a", 0, 0, 0.8751], ["S", "1b", "1/3", "2/3", 0.0973], ["S", "1b", "1/3", "2/3", 0.3196], ["S", "1b", "1/3", "2/3", 0.5419], ["S", "1b", "1/3", "2/3", 0.7641], ["S", "1b", "1/3", "2/3", 0.9306], ["S", "1c", "2/3", "1/3", 0.2084], ["S", "1c", "2/3", "1/3", 0.4307], ["S", "1c", "2/3", "1/3", 0.6531], ["S", "1c", "2/3", "1/3", 0.8196], ["S", "1c", "2/3", "1/3", 0.9861]], "relaxed_in": "r²SCAN", "starting_structure": "a calculated one from the Materials Project"}, "values": {"sites": {"Zn1": {"Vzz_1e21_V_per_m2": 0.034, "asymmetry": 0.0, "Vzz_axis": "along c (towards a neighbouring S)", "isotope": "67Zn", "quadrupole_coupling_size_MHz": 0.1, "highest_NQR_line_MHz": 0.03}, "Zn2": {"Vzz_1e21_V_per_m2": 0.065, "asymmetry": 0.0, "Vzz_axis": "along c (towards a neighbouring S)", "isotope": "67Zn", "quadrupole_coupling_size_MHz": 0.193, "highest_NQR_line_MHz": 0.058}, "Zn3": {"Vzz_1e21_V_per_m2": 0.066, "asymmetry": 0.0, "Vzz_axis": "along c (towards a neighbouring S)", "isotope": "67Zn", "quadrupole_coupling_size_MHz": 0.196, "highest_NQR_line_MHz": 0.059}, "Zn4": {"Vzz_1e21_V_per_m2": 0.066, "asymmetry": 0.0, "Vzz_axis": "along c (towards a neighbouring S)", "isotope": "67Zn", "quadrupole_coupling_size_MHz": 0.194, "highest_NQR_line_MHz": 0.058}, "Zn5": {"Vzz_1e21_V_per_m2": 0.066, "asymmetry": 0.0, "Vzz_axis": "along c (towards a neighbouring S)", "isotope": "67Zn", "quadrupole_coupling_size_MHz": 0.196, "highest_NQR_line_MHz": 0.059}, "Zn6": {"Vzz_1e21_V_per_m2": 0.067, "asymmetry": 0.0, "Vzz_axis": "along c (towards a neighbouring S)", "isotope": "67Zn", "quadrupole_coupling_size_MHz": 0.197, "highest_NQR_line_MHz": 0.059}, "Zn7": {"Vzz_1e21_V_per_m2": 0.05, "asymmetry": 0.0, "Vzz_axis": "along c (towards a neighbouring S)", "isotope": "67Zn", "quadrupole_coupling_size_MHz": 0.146, "highest_NQR_line_MHz": 0.044}, "Zn8": {"Vzz_1e21_V_per_m2": 0.017, "asymmetry": 0.0, "Vzz_axis": "along c (towards a neighbouring S)", "isotope": "67Zn", "quadrupole_coupling_size_MHz": 0.051, "highest_NQR_line_MHz": 0.015}, "Zn9": {"Vzz_1e21_V_per_m2": -0.07, "asymmetry": 0.0, "Vzz_axis": "along c (towards a neighbouring S)", "isotope": "67Zn", "quadrupole_coupling_size_MHz": 0.206, "highest_NQR_line_MHz": 0.062}, "Zn10": {"Vzz_1e21_V_per_m2": -0.068, "asymmetry": 0.0, "Vzz_axis": "along c (towards a neighbouring S)", "isotope": "67Zn", "quadrupole_coupling_size_MHz": 0.2, "highest_NQR_line_MHz": 0.06}, "Zn11": {"Vzz_1e21_V_per_m2": -0.067, "asymmetry": 0.0, "Vzz_axis": "along c (towards a neighbouring S)", "isotope": "67Zn", "quadrupole_coupling_size_MHz": 0.198, "highest_NQR_line_MHz": 0.059}, "Zn12": {"Vzz_1e21_V_per_m2": 0.019, "asymmetry": 0.0, "Vzz_axis": "along c (towards a neighbouring S)", "isotope": "67Zn", "quadrupole_coupling_size_MHz": 0.056, "highest_NQR_line_MHz": 0.017}, "Zn13": {"Vzz_1e21_V_per_m2": 0.017, "asymmetry": 0.0, "Vzz_axis": "along c (towards a neighbouring S)", "isotope": "67Zn", "quadrupole_coupling_size_MHz": 0.049, "highest_NQR_line_MHz": 0.015}, "Zn14": {"Vzz_1e21_V_per_m2": -0.068, "asymmetry": 0.0, "Vzz_axis": "along c (towards a neighbouring S)", "isotope": "67Zn", "quadrupole_coupling_size_MHz": 0.201, "highest_NQR_line_MHz": 0.06}, "Zn15": {"Vzz_1e21_V_per_m2": -0.068, "asymmetry": 0.0, "Vzz_axis": "along c (towards a neighbouring S)", "isotope": "67Zn", "quadrupole_coupling_size_MHz": 0.2, "highest_NQR_line_MHz": 0.06}, "Zn16": {"Vzz_1e21_V_per_m2": -0.066, "asymmetry": 0.0, "Vzz_axis": "along c (towards a neighbouring S)", "isotope": "67Zn", "quadrupole_coupling_size_MHz": 0.194, "highest_NQR_line_MHz": 0.058}, "Zn17": {"Vzz_1e21_V_per_m2": 0.017, "asymmetry": 0.0, "Vzz_axis": "along c (towards a neighbouring S)", "isotope": "67Zn", "quadrupole_coupling_size_MHz": 0.05, "highest_NQR_line_MHz": 0.015}, "Zn18": {"Vzz_1e21_V_per_m2": 0.016, "asymmetry": 0.0, "Vzz_axis": "along c (towards a neighbouring S)", "isotope": "67Zn", "quadrupole_coupling_size_MHz": 0.047, "highest_NQR_line_MHz": 0.014}, "S1": {"Vzz_1e21_V_per_m2": 0.081, "asymmetry": 0.0, "isotope": "33S", "quadrupole_coupling_size_MHz": 0.136, "highest_NQR_line_MHz": 0.068}, "S2": {"Vzz_1e21_V_per_m2": 0.088, "asymmetry": 0.0, "isotope": "33S", "quadrupole_coupling_size_MHz": 0.148, "highest_NQR_line_MHz": 0.074}, "S3": {"Vzz_1e21_V_per_m2": 0.088, "asymmetry": 0.0, "isotope": "33S", "quadrupole_coupling_size_MHz": 0.148, "highest_NQR_line_MHz": 0.074}, "S4": {"Vzz_1e21_V_per_m2": 0.09, "asymmetry": 0.0, "isotope": "33S", "quadrupole_coupling_size_MHz": 0.151, "highest_NQR_line_MHz": 0.075}, "S5": {"Vzz_1e21_V_per_m2": 0.09, "asymmetry": 0.0, "isotope": "33S", "quadrupole_coupling_size_MHz": 0.152, "highest_NQR_line_MHz": 0.076}, "S6": {"Vzz_1e21_V_per_m2": 0.093, "asymmetry": 0.0, "isotope": "33S", "quadrupole_coupling_size_MHz": 0.157, "highest_NQR_line_MHz": 0.078}, "S7": {"Vzz_1e21_V_per_m2": 0.02, "asymmetry": 0.0, "isotope": "33S", "quadrupole_coupling_size_MHz": 0.034, "highest_NQR_line_MHz": 0.017}, "S8": {"Vzz_1e21_V_per_m2": 0.009, "asymmetry": 0.0, "isotope": "33S", "quadrupole_coupling_size_MHz": 0.015, "highest_NQR_line_MHz": 0.008}, "S9": {"Vzz_1e21_V_per_m2": 0.2, "asymmetry": 0.0, "isotope": "33S", "quadrupole_coupling_size_MHz": 0.341, "highest_NQR_line_MHz": 0.17}, "S10": {"Vzz_1e21_V_per_m2": 0.2, "asymmetry": 0.0, "isotope": "33S", "quadrupole_coupling_size_MHz": 0.342, "highest_NQR_line_MHz": 0.171}, "S11": {"Vzz_1e21_V_per_m2": 0.21, "asymmetry": 0.0, "isotope": "33S", "quadrupole_coupling_size_MHz": 0.345, "highest_NQR_line_MHz": 0.173}, "S12": {"Vzz_1e21_V_per_m2": 0.011, "asymmetry": 0.0, "isotope": "33S", "quadrupole_coupling_size_MHz": 0.018, "highest_NQR_line_MHz": 0.009}, "S13": {"Vzz_1e21_V_per_m2": 0.008, "asymmetry": 0.0, "isotope": "33S", "quadrupole_coupling_size_MHz": 0.013, "highest_NQR_line_MHz": 0.006}, "S14": {"Vzz_1e21_V_per_m2": 0.2, "asymmetry": 0.0, "isotope": "33S", "quadrupole_coupling_size_MHz": 0.34, "highest_NQR_line_MHz": 0.17}, "S15": {"Vzz_1e21_V_per_m2": 0.2, "asymmetry": 0.0, "isotope": "33S", "quadrupole_coupling_size_MHz": 0.343, "highest_NQR_line_MHz": 0.171}, "S16": {"Vzz_1e21_V_per_m2": 0.21, "asymmetry": 0.0, "isotope": "33S", "quadrupole_coupling_size_MHz": 0.35, "highest_NQR_line_MHz": 0.175}, "S17": {"Vzz_1e21_V_per_m2": 0.008, "asymmetry": 0.0, "isotope": "33S", "quadrupole_coupling_size_MHz": 0.014, "highest_NQR_line_MHz": 0.007}, "S18": {"Vzz_1e21_V_per_m2": 0.009, "asymmetry": 0.0, "isotope": "33S", "quadrupole_coupling_size_MHz": 0.015, "highest_NQR_line_MHz": 0.007}}}, "ground_state": {"method": "r²SCAN", "program": "dft", "energy_above_hull_meV_per_atom": 0, "magnetic_order": "none"}, "run_times": {"this_property": ["r²SCAN single point with electric field gradients (36 atoms, 100 k-points): 20 s on 16 vCPUs (AMD EPYC)."]}}